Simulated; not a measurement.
{"formula": "Rb4BeH6", "space_group": "Cm", "property": "band gap", "method": {"name": "HSE06, without phonons or spin–orbit coupling, but for the values that name the coupling", "program": "dft", "known_error": "In our tests on crystals other than halides to which it gave 4 to 6 eV, HSE06 missed 14 measured band gaps by 0.4 eV on average, nearly always too narrow, and 28 edges of absorption by as much, either way."}, "notes": ["HSE06's band edges were sought on its k-mesh, at points where the ground state's bands lie at or near their edges, and where its own levels pointed to a narrower gap. So a place that symmetry doesn't fix is usually taken from those bands, and is only rough.", "Coordinates of k are in the reciprocal axes of the conventional cell."], "structure": {"cell": {"a": 11.538, "b": 5.712, "c": 8.224, "beta": 118.99}, "sites": [["Rb", "2a", 0, 0, 0], ["Rb", "2a", 0.2129, 0, 0.7249], ["Rb", "2a", 0.4358, 0, 0.4993], ["Rb", "2a", 0.7425, 0, 0.1546], ["Be", "2a", 0.7426, 0, 0.5306], ["H", "2a", 0.2698, 0, 0.1002], ["H", "2a", 0.4916, 0, 0.8755], ["H", "2a", 0.7355, 0, 0.7041], ["H", "2a", 0.882, 0, 0.5674], ["H", "4b", 0.1759, 0.2919, 0.4214]], "relaxed_in": "r²SCAN", "starting_structure": "a calculated one from the Alexandria database"}, "values": {"band_gap_eV": 4.2, "gap_type": "indirect", "valence_top_at": "near k = (0, 0.37, 0)", "conduction_bottom_at": "near k = (0.67, 0.39, −0.4)", "least_direct_gap_eV": 4.33, "least_direct_gap_at": "near k = (0.61, 0.4, −0.32)", "band_gap_with_spin_orbit_eV": 4.19}, "ground_state": {"method": "r²SCAN", "program": "dft", "energy_above_hull_meV_per_atom": 60, "band_gap_eV": 3.63, "magnetic_order": "none"}, "notes_on_the_results": {"notes": ["The gap with spin–orbit coupling is HSE06's, less the 0.01 eV that the coupling takes from the gap in r²SCAN on this structure.", "The remaining notes are on the crystal's structure and ground state.", "The crystal's relaxation began in space group Cc with 22 atoms in the primitive cell, and ended within 0.03 Å of the higher symmetry of space group Cm."]}, "run_times": {"this_property": ["HSE06 single point with band energies (11 atoms, 30 k-points, bands at 9 k-points): 17 s on 16 vCPUs (Intel Xeon).", "r²SCAN+SOC single point with band energies (11 atoms, 45 k-points, with a search for the band edges over many further k-points): 11 s on 16 vCPUs (AMD EPYC).", "Together these used 7.5 vCPU-minutes.", "Of these, the runs added for a study of the band edges with spin–orbit coupling (methods run: r²SCAN+SOC) used 2.9 vCPU-minutes.", "A calculation may also rest on runs that weren't added for it."]}}